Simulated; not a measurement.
{"layers_of": "CH", "formula": "CH", "series": "Only the coverage changes.", "face": "Ir(100)", "about": "Part of a network of reactions for the thermal atomic layer deposition of Ir on itself. The slab was cut from the crystal at rev-vdW-DF2's lattice (a = 3.859 Å), and is 7.7 Å thick, with its lowest 60% of atoms held. In rev-vdW-DF2 its surface energy is 22% above that of the lowest face that was tried, (111). In rev-vdW-DF2's tests of this slab with Cl, CO and an adatom, a finer k-mesh than the energies' moved an energy of adsorption by up to 0.009 eV (0.5%), a wider cell (where the site was the same) by 0.02 eV (0.9%), and more held layers by 0.06 eV (3.3%), where the percentages are of those energies' mean size. This face is as it was cut. A real clean Ir(100) takes on a denser, nearly hexagonal top layer, which many adsorbates undo, and which wasn't calculated.", "method": "Plane-wave PAW DFT in our DFT code. rev-vdW-DF2 made the structures and vibrations, from starts that learned potentials proposed, and r²SCAN+rVV10, optB88-vdW and RPBE are single points on those structures. optB88-vdW is close kin to rev-vdW-DF2, so their agreement shows little. RPBE has no dispersion, so it binds large fragments too weakly, to the slab and to each other. A star marks what is adsorbed. Energies are electronic, with no zero-point energy unless they say so. PET-MAD ran with D3 dispersion. The slab is Ir80, with its lowest 48 atoms held, in a cell of 1.19 nm² by 25 Å, with a dipole correction. Its k-mesh is 2×2 shifted for structures and 3×3 shifted for energies, which are extrapolated from a Gaussian smearing of 0.2 eV. Each energy had a search for lower electronic states. rev-vdW-DF2's also tested for a magnet, and the other methods have spin only where it found one. Each layer is the lowest that was found with every copy whole and touching the slab, and with no atom of the slab over about 1.8 Å from its site. It has to repeat with the cell, so an order that doesn't fit is missed. Copies may not come within bonding distance, of about 1.25 single bonds, except by metal, Si or B atoms, or as bare P. Nothing here tests a layer against breaking up, or against a compound of the film.", "known_errors": ["Against 9 binding energies of H, O and small molecules on Ru, Rh and Ir, derived from measurements, the mean absolute error was 0.33 eV (29% of the mean size) in rev-vdW-DF2, 0.49 (43%) in r²SCAN+rVV10, 0.33 (29%) in optB88-vdW and 0.29 (25%) in RPBE. In rev-vdW-DF2, all of them were too strong. RPBE's error is mostly that of NH₃ and two alkanes, which it binds too weakly or not at all. In rev-vdW-DF2, 7 differences between them of over 0.2 eV (0.61 on average) were 25% off, and 100% had the right sign. So rev-vdW-DF2 missed our pass mark (0.2 eV and 25%, with differences under 50% off and 85% right in sign). Trends between faces are barely tested. No measured case had a halogen, a precursor or a large ligand, or was on Mo or a compound.", "Against the 7 densest layers seen in vacuum on Ru and Rh, the mean absolute error was 0.10 of a layer (17% of the mean size) in rev-vdW-DF2, 0.14 (23%) in r²SCAN+rVV10, 0.10 (17%) in optB88-vdW and 0.08 (14%) in RPBE. Ours end where one more molecule binds by under 30 kT, partly at assumed temperatures, and Cl's and Br's were 56% and 31% too dense in rev-vdW-DF2, though slow sticking may limit the measured ones. Against 2 measured falls of binding with coverage on Ru, the mean absolute error was 0.18 eV (41% of the mean size) in rev-vdW-DF2, 0.15 (34%) in r²SCAN+rVV10, 0.18 (40%) in optB88-vdW and 0.07 (16%) in RPBE. So rev-vdW-DF2 met our pass mark (20% in the layers, and 0.2 eV and 50% in the falls). No measured case was of a large ligand, or on Mo or a compound.", "For 42 random fragments and faces, a search twice as long from another seed differed by 0.010 eV a copy on average over 216 counts (4% of their mean change with coverage), and 0.24 at worst, where no atom of the slab had moved by over 0.8 Å. Where one had, it was 0.037 eV a copy on average over 69 counts (11% of their mean change with coverage), and 0.23 at worst.", "In 54 random cases with no spin in the narrower cells, VASP's r²SCAN+rVV10 gave the changes in a copy's mean energy with coverage within 0.011 eV of this program's on average (2.4% of their mean size), and 0.05 eV at worst."], "search": "At each count the learned potential PET-MAD began 48 to 96 relaxations, of ordered and random arrangements and of changes to the lowest. Another learned potential also ranked the lowest, with short anneals. DFT relaxed up to 4 of each count, and a lower one may exist.", "reaction": "CH4(g) → CH* + 1.5 H2(g)", "how_to_read": "A further copy's energy is the mean for those added since the row before. Structures have z from the clean slab's highest atom. Distances between copies leave out H. Only the last listed copy vibrates, with everything else still, and it needn't be a typical one.", "clean_face_in_rev-vdW-DF2": {"sides_Å": [[10.91, 0.0], [0.0, 10.91]], "repeats_of_its_smallest_cell": 16, "work_function_eV": 5.81, "highest_atoms_Å": "Ir 1.36 1.36 -1.82; Ir 1.36 4.09 -1.82; Ir 1.36 6.82 -1.82; Ir 1.36 9.55 -1.82; Ir 4.09 1.36 -1.82; Ir 4.09 4.09 -1.82; Ir 4.09 6.82 -1.82; Ir 4.09 9.55 -1.82; Ir 6.82 1.36 -1.82; Ir 6.82 4.09 -1.82; Ir 6.82 6.82 -1.82; Ir 6.82 9.55 -1.82; Ir 9.55 1.36 -1.82; Ir 9.55 4.09 -1.82; Ir 9.55 6.82 -1.82; Ir 9.55 9.55 -1.82; Ir 0.00 0.00 0.00; Ir 0.00 2.73 0.00; Ir 0.00 5.46 0.00; Ir 0.00 8.19 0.00; Ir 2.73 0.00 0.00; Ir 2.73 2.73 0.00; Ir 2.73 5.46 0.00; Ir 2.73 8.19 0.00; Ir 5.46 0.00 0.00; Ir 5.46 2.73 0.00; Ir 5.46 5.46 0.00; Ir 5.46 8.19 0.00; Ir 8.19 0.00 0.00; Ir 8.19 2.73 0.00; Ir 8.18 5.46 0.00; Ir 8.19 8.19 0.00"}, "layers": [{"copies": 1, "per_nm²": 0.8, "each_further_copy_eV": {"rev-vdW-DF2": 0.16, "r²SCAN+rVV10": 0.13, "optB88-vdW": 0.27, "RPBE": 0.57, "range": "0.44 eV, 156% of their mean size (0.14 eV without RPBE)", "signs": "agree"}, "in_rev-vdW-DF2": {"copies_by_their_bonds": {"C to 4 Ir": 1}, "bonds_to_the_slab_Å": {"C–Ir": "2.15"}, "mean_bader_charge_e": -0.41, "work_function_eV": 5.64, "largest_move_of_a_slab_atom_Å": 0.06, "the_last_copy's_wavenumbers_cm-1": "362 364 501 792 796 2964", "structure_Å": "C 1.36 4.09 1.05; H 1.36 4.09 2.15"}}, {"copies": 4, "per_nm²": 3.4, "each_further_copy_eV": {"rev-vdW-DF2": 0.17, "r²SCAN+rVV10": 0.13, "optB88-vdW": 0.27, "RPBE": 0.57, "range": "0.44 eV, 154% of their mean size (0.14 eV without RPBE)", "signs": "agree"}, "mean_of_all_copies_eV": {"rev-vdW-DF2": 0.16, "r²SCAN+rVV10": 0.13, "optB88-vdW": 0.27, "RPBE": 0.57}, "in_rev-vdW-DF2": {"copies_by_their_bonds": {"C to 4 Ir": 4}, "bonds_to_the_slab_Å": {"C–Ir": "2.15 to 2.16"}, "to_the_nearest_other_copy_Å": "5.46", "mean_bader_charge_e": -0.42, "work_function_eV": 5.17, "largest_move_of_a_slab_atom_Å": 0.06, "the_last_copy's_wavenumbers_cm-1": "361 364 500 796 799 2965", "structure_Å": "C 1.37 4.09 1.05; H 1.37 4.09 2.15; C 1.36 9.55 1.05; H 1.36 9.55 2.15; C 6.82 9.55 1.05; H 6.82 9.55 2.15; C 6.82 4.09 1.05; H 6.82 4.09 2.15"}}, {"copies": 6, "per_nm²": 5.0, "each_further_copy_eV": {"rev-vdW-DF2": 0.38, "r²SCAN+rVV10": 0.4, "optB88-vdW": 0.47, "RPBE": 0.79, "range": "0.41 eV, 80% of their mean size (0.09 eV without RPBE)", "signs": "agree"}, "mean_of_all_copies_eV": {"rev-vdW-DF2": 0.24, "r²SCAN+rVV10": 0.22, "optB88-vdW": 0.34, "RPBE": 0.64}, "in_rev-vdW-DF2": {"copies_by_their_bonds": {"C to 4 Ir": 6}, "bonds_to_the_slab_Å": {"C–Ir": "2.14 to 2.17"}, "to_the_nearest_other_copy_Å": "3.86", "mean_bader_charge_e": -0.42, "work_function_eV": 4.82, "largest_move_of_a_slab_atom_Å": 0.1, "the_last_copy's_wavenumbers_cm-1": "364 373 485 800 802 2962", "structure_Å": "C 9.55 9.55 1.06; H 9.55 9.55 2.16; C 4.09 4.09 1.06; H 4.09 4.09 2.16; C 6.82 6.82 1.07; H 6.82 6.82 2.17; C 1.36 1.36 1.07; H 1.36 1.36 2.17; C 4.09 9.55 1.06; H 4.09 9.55 2.16; C 9.55 4.09 1.06; H 9.55 4.09 2.16"}}, {"copies": 8, "per_nm²": 6.7, "each_further_copy_eV": {"rev-vdW-DF2": 0.44, "r²SCAN+rVV10": 0.48, "optB88-vdW": 0.52, "RPBE": 0.84, "range": "0.40 eV, 70% of their mean size (0.08 eV without RPBE)", "signs": "agree"}, "mean_of_all_copies_eV": {"rev-vdW-DF2": 0.29, "r²SCAN+rVV10": 0.28, "optB88-vdW": 0.38, "RPBE": 0.69}, "in_rev-vdW-DF2": {"copies_by_their_bonds": {"C to 4 Ir": 8}, "bonds_to_the_slab_Å": {"C–Ir": "2.16"}, "to_the_nearest_other_copy_Å": "3.86", "mean_bader_charge_e": -0.42, "work_function_eV": 4.53, "largest_move_of_a_slab_atom_Å": 0.1, "the_last_copy's_wavenumbers_cm-1": "365 367 463 806 809 2955", "structure_Å": "C 9.55 4.09 1.07; H 9.55 4.09 2.17; C 9.55 9.55 1.07; H 9.55 9.55 2.17; C 1.37 6.82 1.07; H 1.36 6.82 2.17; C 6.82 1.36 1.07; H 6.82 1.36 2.17; C 1.36 1.36 1.07; H 1.36 1.36 2.17; C 6.82 6.82 1.07; H 6.82 6.82 2.17; C 4.09 9.55 1.07; H 4.09 9.55 2.17; C 4.09 4.09 1.07; H 4.09 4.09 2.17"}}, {"copies": 9, "per_nm²": 7.6, "each_further_copy_eV": {"rev-vdW-DF2": 1.45, "r²SCAN+rVV10": 1.56, "optB88-vdW": 1.52, "RPBE": 1.93, "range": "0.48 eV, 30% of their mean size (0.11 eV without RPBE)", "signs": "agree"}, "mean_of_all_copies_eV": {"rev-vdW-DF2": 0.42, "r²SCAN+rVV10": 0.43, "optB88-vdW": 0.51, "RPBE": 0.83}, "in_rev-vdW-DF2": {"copies_by_their_bonds": {"C to 4 Ir": 9}, "bonds_to_the_slab_Å": {"C–Ir": "2.12 to 2.22"}, "to_the_nearest_other_copy_Å": "2.84 to 3.79", "mean_bader_charge_e": -0.41, "work_function_eV": 4.42, "largest_move_of_a_slab_atom_Å": 0.17, "the_last_copy's_wavenumbers_cm-1": "355 365 491 824 843 2964", "structure_Å": "C 4.09 3.98 1.10; H 4.09 4.03 2.20; C 9.55 9.56 1.08; H 9.55 9.56 2.18; C 9.55 4.08 1.08; H 9.55 4.08 2.18; C 1.25 6.82 1.10; H 1.30 6.82 2.20; C 1.35 1.36 1.08; H 1.36 1.36 2.18; C 6.94 6.82 1.10; H 6.89 6.82 2.20; C 6.84 1.36 1.08; H 6.83 1.36 2.18; C 4.09 6.82 1.14; H 4.09 6.82 2.24; C 4.09 9.67 1.10; H 4.09 9.62 2.20"}}, {"copies": 10, "per_nm²": 8.4, "each_further_copy_eV": {"rev-vdW-DF2": 1.51, "r²SCAN+rVV10": 1.64, "optB88-vdW": 1.58, "RPBE": 2.0, "range": "0.49 eV, 29% of their mean size (0.13 eV without RPBE)", "signs": "agree"}, "mean_of_all_copies_eV": {"rev-vdW-DF2": 0.52, "r²SCAN+rVV10": 0.55, "optB88-vdW": 0.62, "RPBE": 0.95}, "in_rev-vdW-DF2": {"copies_by_their_bonds": {"C to 4 Ir": 10}, "bonds_to_the_slab_Å": {"C–Ir": "2.12 to 2.22"}, "to_the_nearest_other_copy_Å": "2.83", "mean_bader_charge_e": -0.39, "work_function_eV": 4.3, "largest_move_of_a_slab_atom_Å": 0.17, "the_last_copy's_wavenumbers_cm-1": "352 367 491 829 849 2960", "structure_Å": "C 9.66 6.82 1.11; H 9.61 6.82 2.21; C 9.44 1.36 1.11; H 9.48 1.36 2.21; C 6.82 3.99 1.11; H 6.82 4.03 2.21; C 1.36 9.45 1.11; H 1.36 9.49 2.21; C 1.36 1.36 1.14; H 1.36 1.36 2.24; C 6.82 9.65 1.11; H 6.82 9.61 2.21; C 4.20 1.36 1.11; H 4.16 1.37 2.21; C 6.82 6.82 1.14; H 6.82 6.82 2.24; C 3.99 6.82 1.11; H 4.03 6.82 2.21; C 1.36 4.20 1.11; H 1.36 4.16 2.21"}}, {"copies": 12, "per_nm²": 10.1, "each_further_copy_eV": {"rev-vdW-DF2": 1.59, "r²SCAN+rVV10": 1.73, "optB88-vdW": 1.65, "RPBE": 2.07, "range": "0.48 eV, 27% of their mean size (0.14 eV without RPBE)", "signs": "agree"}, "mean_of_all_copies_eV": {"rev-vdW-DF2": 0.7, "r²SCAN+rVV10": 0.74, "optB88-vdW": 0.79, "RPBE": 1.13}, "in_rev-vdW-DF2": {"copies_by_their_bonds": {"C to 4 Ir": 12}, "bonds_to_the_slab_Å": {"C–Ir": "2.07 to 2.29"}, "to_the_nearest_other_copy_Å": "2.85", "mean_bader_charge_e": -0.37, "work_function_eV": 4.08, "largest_move_of_a_slab_atom_Å": 0.24, "the_last_copy's_wavenumbers_cm-1": "343 347 529 864 865 2963", "structure_Å": "C 9.43 1.48 1.16; H 9.49 1.43 2.26; C 6.70 9.67 1.16; H 6.76 9.61 2.26; C 3.97 6.94 1.16; H 4.03 6.88 2.26; C 1.24 4.21 1.16; H 1.30 4.15 2.26; C 6.82 6.82 1.18; H 6.82 6.82 2.28; C 4.09 4.09 1.18; H 4.09 4.09 2.28; C 1.36 1.36 1.18; H 1.36 1.36 2.28; C 9.55 9.55 1.18; H 9.55 9.55 2.28; C 4.21 1.24 1.16; H 4.16 1.30 2.26; C 1.48 9.43 1.16; H 1.43 9.49 2.26; C 9.67 6.70 1.16; H 9.61 6.76 2.26; C 6.94 3.97 1.16; H 6.88 4.03 2.26"}}, {"copies": 14, "per_nm²": 11.8, "each_further_copy_eV": {"rev-vdW-DF2": 1.94, "r²SCAN+rVV10": 2.04, "optB88-vdW": 1.99, "RPBE": 2.44, "range": "0.50 eV, 24% of their mean size (0.10 eV without RPBE)", "signs": "agree"}, "mean_of_all_copies_eV": {"rev-vdW-DF2": 0.88, "r²SCAN+rVV10": 0.93, "optB88-vdW": 0.96, "RPBE": 1.32}, "in_rev-vdW-DF2": {"copies_by_their_bonds": {"C to 4 Ir": 11, "C to 2 Ir": 2, "C to 3 Ir": 1}, "bonds_to_the_slab_Å": {"C–Ir": "1.92 to 2.24"}, "to_the_nearest_other_copy_Å": "2.68 to 3.08", "mean_bader_charge_e": -0.35, "work_function_eV": 3.78, "largest_move_of_a_slab_atom_Å": 0.33, "the_last_copy_is_bonded": "C to 4 Ir", "the_last_copy's_wavenumbers_cm-1": "339 458 537 889 929 2973", "structure_Å": "C 1.33 6.93 1.19; H 1.29 6.87 2.29; C 4.11 4.12 1.21; H 4.04 4.17 2.30; C 2.45 9.60 1.51; H 2.05 9.58 2.53; C 6.73 9.64 1.18; H 6.76 9.61 2.28; C 1.33 4.13 1.22; H 1.33 4.13 2.32; C 6.77 3.01 1.51; H 6.79 3.41 2.53; C 4.41 1.05 1.30; H 4.37 1.09 2.40; C 9.53 6.84 1.18; H 9.55 6.82 2.28; C 9.65 9.57 1.17; H 9.58 9.58 2.27; C 9.44 4.13 1.19; H 9.50 4.17 2.29; C 1.34 1.34 1.21; H 1.28 1.42 2.30; C 9.44 1.33 1.18; H 9.52 1.31 2.28; C 6.80 6.73 1.17; H 6.79 6.79 2.27; C 4.13 6.93 1.18; H 4.15 6.86 2.28"}}, {"copies": 16, "per_nm²": 13.4, "each_further_copy_eV": {"rev-vdW-DF2": 2.2, "r²SCAN+rVV10": 2.23, "optB88-vdW": 2.19, "RPBE": 2.74, "range": "0.55 eV, 24% of their mean size (0.04 eV without RPBE)", "signs": "agree"}, "mean_of_all_copies_eV": {"rev-vdW-DF2": 1.04, "r²SCAN+rVV10": 1.09, "optB88-vdW": 1.11, "RPBE": 1.5}, "in_rev-vdW-DF2": {"copies_by_their_bonds": {"C to 2 Ir": 8, "C to 4 Ir": 8}, "bonds_to_the_slab_Å": {"C–Ir": "1.93 to 2.15"}, "to_the_nearest_other_copy_Å": "2.73", "mean_bader_charge_e": -0.32, "work_function_eV": 3.46, "largest_move_of_a_slab_atom_Å": 0.21, "the_last_copy_is_bonded": "C to 2 Ir", "the_last_copy's_wavenumbers_cm-1": "169 561 631 663 898 2945", "structure_Å": "C 2.63 9.55 1.53; H 2.45 9.55 2.62; C 8.08 9.55 1.53; H 7.91 9.55 2.62; C 4.08 1.36 1.19; H 4.08 1.36 2.29; C 4.08 6.82 1.19; H 4.08 6.82 2.29; C 6.81 1.36 1.19; H 6.81 1.36 2.29; C 6.81 6.82 1.19; H 6.81 6.82 2.29; C 1.36 1.36 1.19; H 1.35 1.36 2.29; C 1.36 6.82 1.19; H 1.35 6.82 2.29; C 9.54 1.36 1.19; H 9.54 1.36 2.29; C 9.54 6.82 1.19; H 9.54 6.82 2.29; C 10.81 9.55 1.53; H 10.64 9.55 2.62; C 5.36 4.09 1.53; H 5.18 4.09 2.62; C 8.09 4.09 1.53; H 7.91 4.09 2.62; C 2.63 4.09 1.53; H 2.45 4.09 2.62; C 10.81 4.09 1.53; H 10.64 4.09 2.62; C 5.36 9.55 1.53; H 5.18 9.55 2.62"}}, {"copies": 17, "per_nm²": 14.3, "mean_of_all_copies_eV": {"rev-vdW-DF2": 1.31, "r²SCAN+rVV10": 1.38, "optB88-vdW": 1.37, "RPBE": 1.75}, "in_rev-vdW-DF2": {"copies_by_their_bonds": {"C to 4 Ir": 8, "C to 3 Ir": 4, "C to 2 Ir": 4, "C to 1 Ir": 1}, "bonds_to_the_slab_Å": {"C–Ir": "1.80 to 2.33"}, "to_the_nearest_other_copy_Å": "2.43 to 2.74", "mean_bader_charge_e": -0.32, "work_function_eV": 3.67, "largest_move_of_a_slab_atom_Å": 1.55, "the_last_copy_is_bonded": "C to 1 Ir", "the_last_copy's_wavenumbers_cm-1": "123 193 449 684 808 2793", "structure_Å": "C 9.46 1.22 1.24; H 9.47 1.15 2.34; C 4.25 4.09 1.17; H 4.18 4.10 2.27; C 4.12 1.37 1.20; H 4.08 1.33 2.30; C 1.36 6.82 1.18; H 1.29 6.84 2.27; C 1.36 9.56 1.20; H 1.36 9.59 2.30; C 9.52 6.80 1.17; H 9.62 6.83 2.26; C 6.83 2.56 1.40; H 6.82 2.48 2.51; C 9.49 9.52 1.19; H 9.54 9.56 2.29; C 6.79 5.57 1.48; H 6.78 5.58 2.58; C 4.13 6.81 1.20; H 4.11 6.82 2.30; C 6.81 10.86 1.48; H 6.82 10.76 2.58; C 4.13 9.54 1.19; H 4.08 9.55 2.29; C 6.81 8.15 1.50; H 6.81 8.14 2.60; C 1.86 4.11 1.63; H 2.24 4.22 2.66; C 1.41 1.26 1.24; H 1.45 1.16 2.33; C 9.00 4.09 1.57; H 8.61 4.17 2.59; C 10.92 3.11 3.17; H 11.09 3.83 4.02"}}], "denser_layers": "The search stopped once further copies bound over 3.5 eV more weakly than a lone one on PET-MAD. Beyond 16 in the cell further copies bind over 3.5 eV more weakly than a lone one in rev-vdW-DF2, so those rows are forced packings. A real layer may saturate well before that, or take up more by rebuilding the face further.", "whether_the_methods_agree_on_further_copies": {"margin_eV": 0.05, "on_each_member's_sign": {"agree": 9, "disagree": 0}, "on_each_pair's_order": {"agree": 34, "disagree": 0, "too_close_to_tell": 2}}, "doubts": ["Some of these results are doubtful; see the notes after them."], "notes_on_the_results": {"doubts": ["With 17 in the cell, atoms of the slab move by up to 1.6 Å, which the listed structures don't show. So those energies include a lifting of atoms or a rebuilding of the face, which wasn't searched for itself. They can lie several eV a cell above the lowest, so no further copy's energy is listed between such a row and the next."]}, "run_times": ["a search for a fragment's layers with the learned potential PET-MAD (116 atoms): 2,532 s on 16 vCPUs (Intel Xeon).", "anneals by molecular dynamics, and relaxations with a learned potential, and not DFT, 10 runs (82 to 114 atoms): 93 to 137 s each on one shared H100.", "relaxations with a learned potential, and not DFT, 10 runs (82 to 114 atoms): 1 to 2 s each on one shared H100.", "rev-vdW-DF2 relaxation of a slab in our DFT code, 32 runs (80 to 114 atoms): 58 to 588 s each on 16 vCPUs (AMD EPYC, Intel Xeon).", "rev-vdW-DF2 single point on a slab in our DFT code, with a search for lower electronic states, 12 runs (80 to 114 atoms): 29 to 1,542 s each on 16 vCPUs (AMD EPYC, Intel Xeon).", "r²SCAN+rVV10 single point on a slab in our DFT code, with a search for lower electronic states, 11 runs (80 to 114 atoms): 193 to 831 s each on 16 vCPUs (AMD EPYC, Intel Xeon).", "optB88-vdW single point on a slab in our DFT code, with a search for lower electronic states, 11 runs (80 to 114 atoms): 49 to 201 s each on 16 vCPUs (AMD EPYC, Intel Xeon).", "RPBE single point on a slab in our DFT code, with a search for lower electronic states, 11 runs (80 to 114 atoms): 56 to 182 s each on 16 vCPUs (AMD EPYC, Intel Xeon).", "rev-vdW-DF2 force constants of an adsorbate by finite differences in our DFT code, 10 runs (82 to 114 atoms): 268 to 812 s each on 16 vCPUs (AMD EPYC, Intel Xeon)."]}